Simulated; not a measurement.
{"formula": "NbWB2", "space_group": "Amm2", "property": "relaxed structure and formation energy", "method": {"name": "r²SCAN", "program": "our DFT code", "known_error": "On alloys and other crystals with few anions or none in our tests, it missed measured formation enthalpies by 0.05 eV per atom and volumes by 1.5% on average. Its competing phases and elements may have used one too. Put on one zero, their energies agreed within 0.13 meV per atom in nine of ten, but about one magnetic run in fifty ended in another state."}, "notes": ["A learned potential took the relaxation's first steps, and DFT finished it. No distortion of lower symmetry was looked for, except any that an order of spins or orbitals brings, so the crystal may be unstable against one.", "The values with spin–orbit coupling rest on a further run, with no atom moved. All the others leave it out. In our tests on six compounds, our DFT code and VASP differed by 0.01 eV per atom on average in the coupling's effect on the formation energy.", "The hull is built from a list of measured and predicted phases of these elements, in the same method. Most of those were relaxed by a learned potential and then loosely by DFT, which in a few left the potential's cell as it was.", "In our tests the cohesive energies of 22 transition metals missed by 0.4 eV per atom on average, and a compound carries its elements' errors in proportion.", "The states at the Fermi level are averaged over about 0.1 eV.", "A label such as B1 counts that element's sites, in the structure's order.", "The formation energy is relative to bcc Nb, bcc W and α-rhombohedral B.", "Our list of phases has no other structure of this formula, so none was compared.", "The relaxed crystal is itself among the listed phases, one from the Materials Project."], "values": {"formation_energy_eV_per_atom": -0.634, "energy_above_hull_meV_per_atom": 0, "cohesive_energy_eV_per_atom": 7.33, "band_gap_eV": 0.0, "states_at_fermi_level_per_eV_per_atom": 0.36, "unenhanced_sommerfeld_coefficient_mJ_per_K2_per_mol_of_atoms": 0.85, "density_g_per_cm3": 11.44, "volume_Å3_per_atom": 10.83, "magnetic_order": "none", "formation_energy_with_spin_orbit_eV_per_atom": -0.622, "band_gap_with_spin_orbit_eV": 0.0, "states_at_fermi_level_with_spin_orbit_per_eV_per_atom": 0.36, "dimensions_of_bonding": 3, "is_polar": true, "nearest_neighbours_Å": {"B–B": 1.87, "W–B": 2.36, "Nb–B": 2.37}, "neighbours": {"Nb": "7 B (4 at 2.37, 2 at 2.40 and 1 at 2.51 Å), 6 W (4 at 2.88 and 2 at 2.94 Å) and 4 Nb (2 at 3.12 and 2 at 3.23 Å)", "W": "7 B (4 at 2.36, 2 at 2.37 and 1 at 2.56 Å), 6 Nb (4 at 2.88 and 2 at 2.94 Å) and 4 W (2 at 3.12 and 2 at 3.23 Å)", "B1": "2 B at 1.87 Å (114° apart), 4 W at 2.36 Å and 3 Nb (2 at 2.40 and 1 at 2.51 Å)", "B2": "2 B at 1.87 Å (114° apart), 3 W (2 at 2.37 and 1 at 2.56 Å) and 4 Nb at 2.37 Å"}, "lowest_mixture_of_other_formulas": [{"formula": "Nb3WB4", "space_group": "Pm", "share_of_atoms": 0.667, "formation_energy_eV_per_atom": -0.745, "structure_is_by_analogy": true}, {"formula": "WB", "space_group": "I4_1/amd", "share_of_atoms": 0.333, "formation_energy_eV_per_atom": -0.379, "structure_is_from": "the Materials Project"}], "energy_above_that_mixture_meV_per_atom": -11}, "structure": {"cell": {"a": 3.125, "b": 3.229, "c": 8.585}, "sites": [["Nb", "2a", 0, 0, 0], ["W", "2b", 0.5, 0, 0.29], ["B", "2a", 0, 0, 0.7076], ["B", "2b", 0.5, 0, 0.5885]], "relaxed_in": "r²SCAN", "before_relaxation": {"source": "a calculated one from the Materials Project", "space_group": "Amm2", "cell": {"a": 3.129, "b": 3.231, "c": 8.635}, "sites": [["Nb", "2a", 0, 0, 0], ["W", "2b", 0.5, 0, 0.2897], ["B", "2a", 0, 0, 0.7077], ["B", "2b", 0.5, 0, 0.5901]]}}, "notes_on_the_results": {"notes": ["No lower state came from starting with parallel or opposed spins."]}, "run_times": {"relaxation_and_ground_state": ["Our DFT code, r²SCAN single point, 9 runs: from 8 s (4 atoms, 200 k-points, spin-polarised) to 27 s (8 atoms, 384 k-points, spin-polarised, light settings) on 4 vCPUs (AMD EPYC), summing to 2.4 min.", "Our DFT code, r²SCAN relaxation (4 atoms, 864 k-points, 6 steps): 14 s on 4 vCPUs (AMD EPYC).", "Our DFT code, r²SCAN relaxation (4 atoms, 5,040 k-points, 6 steps): 16 s on 16 vCPUs (AMD EPYC).", "Our DFT code, r²SCAN single point with band energies (4 atoms, 972 k-points, bands at 713 k-points): 18 s on 4 vCPUs (AMD EPYC).", "Our DFT code, r²SCAN single point with density of states (4 atoms, 4,000 k-points): 37 s on 4 vCPUs (AMD EPYC).", "Our DFT code, r²SCAN+SOC single point with density of states (4 atoms, 4,000 k-points): 25 s on 16 vCPUs (AMD EPYC).", "Together these used 25 vCPU-minutes."]}}